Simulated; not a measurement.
{"formula": "C8H8Br2CoN2S2", "space_group": "C2/c", "property": "surface energy and band edges", "of": {"face": "(0 1 0)", "termination": "2 Br, with 4 H at 0.41 Å beneath it as cut"}, "method": {"name": "r²SCAN+rVV10 on a slab, with HSE06 for the band edges that are marked so", "program": "dft", "known_error": "Magnets with a gap are untested, and on ten faces of other crystals ionisation energies were on average 0.8 eV too low in r²SCAN and 0.4 eV off in HSE06, and up to 1.7 and 1.1 too low."}, "notes": ["The slab was started in the crystal's magnetic order, and no other was tried at the face.", "The band edges are the crystal's own, and leave out the face's states in the gap.", "Layers, chains or molecules can stay where the learned potential left them, with forces under the limit, so the outer atoms' moves are unsure.", "The moments are sizes, for each element's outermost atoms, however deep those lie. Each is within a sphere whose radius is about 0.4 of its atom's shortest bond, so a change in that bond at the face changes the value by that alone.", "The cut breaks only hydrogen bonds, 5.4 H···Br (2.43 Å) per nm², for the two new faces together.", "The slab's atoms weren't shaken in DFT, so any distortion that orders the orbitals at the face may have been missed. In our tests with a U on six faces whose ions have a choice of orbitals, shaking lowered two surface energies, by 12 and 23%.", "The slab is bare and stoichiometric. A learned potential (PET-OMat) chose its cut and starting positions, from which r²SCAN+rVV10 relaxed it, with its middle held. A reconstruction may have been missed.", "The remaining notes are on the crystal's structure and ground state.", "Without a U, the gap in r²SCAN+rVV10 of a compound with moments on an open d shell can be several times too narrow.", "r²SCAN+rVV10 can choose the wrong magnetic order, or give one to a crystal that really has none."], "structure": {"cell": {"a": 10.464, "b": 15.94, "c": 7.299, "beta": 103.33}, "sites": [["N", "8f", 0.2496, 0.1562, 0.1246], ["H", "4e", 0, 0.3346, 0.25], ["H", "4e", 0, 0.645, 0.25], ["H", "8f", 0.1619, 0.1854, 0.0756], ["H", "8f", 0.1983, 0.4115, 0.4121], ["H", "8f", 0.1872, 0.3159, 0.7649], ["Co", "4e", 0, 0.8788, 0.25], ["C", "4e", 0, 0.4025, 0.25], ["C", "4e", 0, 0.577, 0.25], ["C", "8f", 0.1112, 0.4457, 0.3421], ["C", "8f", 0.1131, 0.4665, 0.8398], ["C", "8f", 0.2346, 0.4215, 0.9284], ["S", "8f", 0.1505, 0.0285, 0.9055], ["Br", "8f", 0.081, 0.2102, 0.5401]], "relaxed_in": "r²SCAN+rVV10", "starting_structure": "a measured one from the Crystallography Open Database", "slab": {"atoms": 138, "thickness_A": 23.9, "surface_cell": {"a": 7.3, "b": 11.29, "gamma": 115.6}}}, "values": {"surface_energy_J_per_m2": 0.21, "ionisation_energy_eV": 6.02, "electron_affinity_eV": 4.52, "ionisation_energy_hse06_eV": 6.93, "electron_affinity_hse06_eV": 3.99, "gap_at_face_eV": 1.16, "filled_surface_states_above_valence_top_eV": 0.34, "tensile_surface_stress_averaged_over_directions_N_per_m": 0.2, "outer_atoms_move_out_from_slab_middle_A": {"Br": 0.01}, "moment_within_spheres_of_topmost_atoms_μB": {"Co": 2.37}, "their_moment_within_spheres_in_the_crystal_μB": {"Co": 2.37}}, "ground_state": {"method": "r²SCAN+rVV10", "program": "dft", "energy_above_hull_meV_per_atom": 226, "magnetic_order": "antiferromagnetic"}, "run_times": {"this_property": ["The learned potential PET-OMat, first guess at the structure, which DFT may not use (46 atoms): 19 s on 4 vCPUs (AMD EPYC).", "The learned potential PET-OMat, screening and relaxations of candidate slabs, 5 runs: from 9 s (at most 96 atoms) to 27 min (at most 200 atoms, 10 faces) on 16 vCPUs (AMD EPYC), summing to 50 min.", "r²SCAN+rVV10 relaxation in a fixed cell, 6 runs (spin-polarised, cell with vacuum): from 74 s (92 atoms, 6 k-points, 7 steps) to 6.0 min (276 atoms, 4 k-points, 5 steps) on 16 vCPUs (AMD EPYC), summing to 18 min.", "r²SCAN+rVV10 single point, 12 runs (spin-polarised): from 29 s (46 atoms, 32 k-points) to 4.8 min (276 atoms, 4 k-points, cell with vacuum) on 16 vCPUs, summing to 15 min.", "r²SCAN+rVV10 single point with band energies, 4 runs (spin-polarised): from 15 s (46 atoms, 12 k-points, bands at 1 k-point) to 12 min (276 atoms, 4 k-points, bands at 12 k-points, cell with vacuum) on 16 vCPUs (AMD EPYC), summing to 16 min.", "HSE06 single point with band energies (46 atoms, 12 k-points, bands at 3 k-points, spin-polarised): 2.0 min on 16 vCPUs (AMD EPYC).", "HSE06 single point, 3 runs (spin-polarised, cell with vacuum): from 4.0 min (92 atoms, 4 k-points) to 11 min (184 atoms, 2 k-points) on 16 vCPUs (AMD EPYC), summing to 19 min.", "Together these used 32 vCPU-hours.", "These runs were for 3 cuts of its faces together."]}}